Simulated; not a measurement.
{"series": "decomposition of an adsorbed fragment, as the crystal changes (reaction: SbH* → Sb* + H*; face: (001)-2×1; cover of the other sites: none; strain: that of growth on Si; bridging the two atoms of one dimer (Si and Si))", "what_changes": "the crystal", "about": "These values are gathered from the members' own records, and the series may have further members that aren't given here. A pair of members is compared in the methods that have both. The methods disagree on it if two put it in opposite orders, each by more than any stated margin, and it's otherwise too close to tell if one is within that margin. Signs are counted likewise. A percentage is null where the mean size is within the margin. Agreement between methods doesn't show that they're right.", "quantities": [{"quantity": "the barrier from the lowest earlier minimum on the surface to the saddle, in eV", "methods_and_checks": ["Plane-wave PAW DFT on slabs in the DFT code, with no zero-point terms. A learned potential proposed the structures, r²SCAN+rVV10 converged them, and any other method is a single point on those. This sort of step missed our check against measurements. Against a barrier that we estimated from the measured lifetime of SiH₃ on Si(001) and an assumed prefactor, with zero-point terms added and the lowest of our mechanisms, r²SCAN+rVV10 was 0.34 eV too low (36% of its size). On the same structures the error was 0.34 eV (37%) in HSE06-D3(BJ), 0.53 eV (56%) in rev-vdW-DF2, 0.40 eV (43%) in RPBE. RPBE has no dispersion term, so can put a state that dispersion binds, as it does a large adsorbed molecule, far too high. The methods' agreement is therefore also counted without it."], "members": [{"member": "Si", "r²SCAN+rVV10": 0.39, "HSE06-D3(BJ)": 0.54, "rev-vdW-DF2": 0.36, "RPBE": 0.37}, {"member": "Si₀.₅Ge₀.₅", "note": "Its own record lists a doubt.", "r²SCAN+rVV10": 0.33, "HSE06-D3(BJ)": 0.49, "rev-vdW-DF2": 0.31, "RPBE": 0.32}], "agreement": {"margin": 0.03, "all methods but RPBE": {"on_each_member's_sign": {"agree": 2, "disagree": 0}, "on_each_pair's_order": {"agree": 1, "disagree": 0}}, "all methods": {"on_each_member's_sign": {"agree": 2, "disagree": 0}, "on_each_pair's_order": {"agree": 1, "disagree": 0}}, "HSE06-D3(BJ) against r²SCAN+rVV10": {"on_each_member's_sign": {"agree": 2, "disagree": 0}, "on_each_pair's_order": {"agree": 1, "disagree": 0}, "mean_difference": 0.155, "mean_absolute_difference_as_percent_of_the_mean_size": 43.1, "mean_absolute_difference_in_changes_between_members_as_percent_of_their_mean_size": 16.7}, "rev-vdW-DF2 against r²SCAN+rVV10": {"on_each_member's_sign": {"agree": 2, "disagree": 0}, "on_each_pair's_order": {"agree": 1, "disagree": 0}, "mean_difference": -0.025, "mean_absolute_difference_as_percent_of_the_mean_size": 6.9, "mean_absolute_difference_in_changes_between_members_as_percent_of_their_mean_size": 16.7}, "RPBE against r²SCAN+rVV10": {"on_each_member's_sign": {"agree": 2, "disagree": 0}, "on_each_pair's_order": {"agree": 1, "disagree": 0}, "mean_difference": -0.015, "mean_absolute_difference_as_percent_of_the_mean_size": 4.2, "mean_absolute_difference_in_changes_between_members_as_percent_of_their_mean_size": 16.7}}}, {"quantity": "the largest rise on the whole way from the reactants to the products, any desorption included, in eV", "methods_and_checks": ["Plane-wave PAW DFT on slabs in the DFT code, with no zero-point terms. A learned potential proposed the structures, r²SCAN+rVV10 converged them, and any other method is a single point on those. This sort of step missed our check against measurements. Against a barrier that we estimated from the measured lifetime of SiH₃ on Si(001) and an assumed prefactor, with zero-point terms added and the lowest of our mechanisms, r²SCAN+rVV10 was 0.34 eV too low (36% of its size). On the same structures the error was 0.34 eV (37%) in HSE06-D3(BJ), 0.53 eV (56%) in rev-vdW-DF2, 0.40 eV (43%) in RPBE. RPBE has no dispersion term, so can put a state that dispersion binds, as it does a large adsorbed molecule, far too high. The methods' agreement is therefore also counted without it."], "members": [{"member": "Si", "r²SCAN+rVV10": 0.39, "HSE06-D3(BJ)": 0.54, "rev-vdW-DF2": 0.36, "RPBE": 0.37}, {"member": "Si₀.₅Ge₀.₅", "note": "Its own record lists a doubt.", "r²SCAN+rVV10": 0.33, "HSE06-D3(BJ)": 0.49, "rev-vdW-DF2": 0.31, "RPBE": 0.32}], "agreement": {"margin": 0.03, "all methods but RPBE": {"on_each_member's_sign": {"agree": 2, "disagree": 0}, "on_each_pair's_order": {"agree": 1, "disagree": 0}}, "all methods": {"on_each_member's_sign": {"agree": 2, "disagree": 0}, "on_each_pair's_order": {"agree": 1, "disagree": 0}}, "HSE06-D3(BJ) against r²SCAN+rVV10": {"on_each_member's_sign": {"agree": 2, "disagree": 0}, "on_each_pair's_order": {"agree": 1, "disagree": 0}, "mean_difference": 0.155, "mean_absolute_difference_as_percent_of_the_mean_size": 43.1, "mean_absolute_difference_in_changes_between_members_as_percent_of_their_mean_size": 16.7}, "rev-vdW-DF2 against r²SCAN+rVV10": {"on_each_member's_sign": {"agree": 2, "disagree": 0}, "on_each_pair's_order": {"agree": 1, "disagree": 0}, "mean_difference": -0.025, "mean_absolute_difference_as_percent_of_the_mean_size": 6.9, "mean_absolute_difference_in_changes_between_members_as_percent_of_their_mean_size": 16.7}, "RPBE against r²SCAN+rVV10": {"on_each_member's_sign": {"agree": 2, "disagree": 0}, "on_each_pair's_order": {"agree": 1, "disagree": 0}, "mean_difference": -0.015, "mean_absolute_difference_as_percent_of_the_mean_size": 4.2, "mean_absolute_difference_in_changes_between_members_as_percent_of_their_mean_size": 16.7}}}, {"quantity": "the reaction energy, in eV", "methods_and_checks": ["Plane-wave PAW DFT on slabs in the DFT code, with no zero-point terms. A learned potential proposed the structures, r²SCAN+rVV10 converged them, and any other method is a single point on those. This sort of step missed our check against measurements. Against a barrier that we estimated from the measured lifetime of SiH₃ on Si(001) and an assumed prefactor, with zero-point terms added and the lowest of our mechanisms, r²SCAN+rVV10 was 0.34 eV too low (36% of its size). On the same structures the error was 0.34 eV (37%) in HSE06-D3(BJ), 0.53 eV (56%) in rev-vdW-DF2, 0.40 eV (43%) in RPBE. RPBE has no dispersion term, so can put a state that dispersion binds, as it does a large adsorbed molecule, far too high. The methods' agreement is therefore also counted without it."], "members": [{"member": "Si", "r²SCAN+rVV10": -0.47, "HSE06-D3(BJ)": -0.35, "rev-vdW-DF2": -0.44, "RPBE": -0.4}, {"member": "Si₀.₅Ge₀.₅", "note": "Its own record lists a doubt.", "r²SCAN+rVV10": -0.52, "HSE06-D3(BJ)": -0.4, "rev-vdW-DF2": -0.28, "RPBE": -0.33}], "agreement": {"margin": 0.03, "all methods but RPBE": {"on_each_member's_sign": {"agree": 2, "disagree": 0}, "on_each_pair's_order": {"agree": 0, "disagree": 1}}, "all methods": {"on_each_member's_sign": {"agree": 2, "disagree": 0}, "on_each_pair's_order": {"agree": 0, "disagree": 1}}, "HSE06-D3(BJ) against r²SCAN+rVV10": {"on_each_member's_sign": {"agree": 2, "disagree": 0}, "on_each_pair's_order": {"agree": 1, "disagree": 0}, "mean_difference": 0.12, "mean_absolute_difference_as_percent_of_the_mean_size": 24.2, "mean_absolute_difference_in_changes_between_members_as_percent_of_their_mean_size": 0.0}, "rev-vdW-DF2 against r²SCAN+rVV10": {"on_each_member's_sign": {"agree": 2, "disagree": 0}, "on_each_pair's_order": {"agree": 0, "disagree": 1}, "mean_difference": 0.135, "mean_absolute_difference_as_percent_of_the_mean_size": 27.3, "mean_absolute_difference_in_changes_between_members_as_percent_of_their_mean_size": 420.0}, "RPBE against r²SCAN+rVV10": {"on_each_member's_sign": {"agree": 2, "disagree": 0}, "on_each_pair's_order": {"agree": 0, "disagree": 1}, "mean_difference": 0.13, "mean_absolute_difference_as_percent_of_the_mean_size": 26.3, "mean_absolute_difference_in_changes_between_members_as_percent_of_their_mean_size": 240.0}}}]}